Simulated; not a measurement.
{"formula": "MgGa3Al2", "space_group": "Cmmm", "property": "optical response and colour of a metal", "method": {"name": "r²SCAN", "program": "dft", "known_error": "In our tests on 21 metals, its reflectance near 633 nm missed the measured one by 4 percentage points in the median, but by 19 to 28 in copper, TiN and AuAl₂, and in an earlier test by 38 in VN."}, "notes": ["The spectrum is that of independent particles, without local fields or spin–orbit coupling. The free electrons' damping isn't calculated, but taken as 0.1 eV. The transitions between bands are smeared by 0.1 eV, and their lifetimes, which would smooth peaks and dips, are left out.", "A reflectance is a flat surface's at normal incidence, and the colour is that of its mirror reflection in daylight. They and ε are means over polarisations. The film is free-standing and has that mean ε, and the sunlight is AM1.5G. The sphere is far smaller than the wavelength, and a value for a range is a mean over photon energy. The dip is the lowest clear local minimum from 390 to 750 nm, and its place is only rough.", "The lowest plasmon is taken as the first energy at which ε₁ rises through zero with an ε₂ under 2, or under 5 if that zero is sharp. The strongest peak of energy loss can lie far higher. Over 8 eV ε₁ often grazes zero, so the plasmon can be many eV wide, and another zero could have counted. Its energy hasn't been tested against measurement."], "values": {"unscreened_plasma_energy_of_free_electrons_eV": 10.46, "least_unscreened_plasma_energy_over_polarisations_eV": 10.1, "polarisation_of_plasmon_and_onset": "none, as they are those of the mean ε", "lowest_plasmon_eV": 14.21, "interband_onset_eV": null, "reflectance_percent": {"450 nm": 90, "550 nm": 87, "633 nm": 88, "650 nm": 87}, "permittivity_at_633_nm": {"ε1": -51, "ε2": 33}, "dip_in_reflectance": {"wavelength_nm": 740, "reflectance_percent": 82}, "interband_ε2": {"0.5 eV": 150, "0.75 eV": 72, "1 eV": 61, "1.25 eV": 51, "1.5 eV": 37, "2 eV": 29, "3 eV": 7.0, "5 eV": 1.3}, "plasmonic_quality_−ε1/ε2_at_633_nm": 1.5, "colour_CIELAB": {"L*": 95, "a*": 1, "b*": -2, "C*": 2}, "sunlight_absorbed_by_an_opaque_piece_percent": 11, "daylight_through_a_10_nm_film_percent": 8, "width_of_hyperbolic_range_eV": 0.0, "absorption_of_a_small_sphere_in_water_um2_per_um3": {"400 to 700 nm": 3.0, "700 to 1350 nm": 1.2}, "mean_interband_ε2_from_800_to_2500_nm": 67}, "structure": {"cell": {"a": 4.281, "b": 12.286, "c": 3.927}, "sites": [["Mg", "2a", 0, 0, 0], ["Ga", "2c", 0.5, 0, 0.5], ["Ga", "4j", 0, 0.1689, 0.5], ["Al", "4i", 0, 0.3295, 0]], "relaxed_in": "r²SCAN", "starting_structure": "a calculated one from the Alexandria database"}, "ground_state": {"method": "r²SCAN", "program": "dft", "energy_above_hull_meV_per_atom": 104, "magnetic_order": "none"}, "notes_on_the_results": {"notes": ["The free electrons' plasma energy is 10.46 eV (10.9 along a, 10.1 along b and 10.4 along c). With the transitions between bands, the lowest plasmon lies at 14.21 eV, where the mean ε₁ rises through zero and ε₂, with the free electrons' part, is 0.05.", "The mean ε₂ of the transitions between bands is already over 1 at 0.3 eV, the lowest energy that is looked at, so no onset is given. A clear window, in which it stays under 1 just above the plasmon, is looked for only where the plasmon lies under 5 eV.", "At 633 nm, depending on the polarisation, it reflects 92% along a, 87% along b and 84% along c, a contrast of 8 points.", "Between 0.5 and 5 eV, a small sphere of it in water absorbs with its most prominent peak at 1.64 eV, where its cross-section for each volume is 2.4 μm² per μm³ and ε is −11 + 36i for the polarisation that absorbs most. By 5 eV that cross-section has risen further, to 27. The sphere's plasmon needs ε₁ near −3.5 and a small ε₂."]}, "run_times": {"this_property": ["r²SCAN single point with independent-particle optics (6 atoms, 576 k-points, 288-point k-mesh for the optics, 61 bands, k·p interpolation between the k-points): 73 s on 4 vCPUs (AMD EPYC)."]}}